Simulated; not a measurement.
{"formula": "Ba3Y3ScSe8", "space_group": "R-3m", "property": "band gap", "method": {"name": "HSE06, without phonons or spin–orbit coupling", "program": "dft", "known_error": "In our tests HSE06 closed several narrow gaps, of up to 0.3 eV, and an optical one of 0.75 eV. A zero can also be false where the real crystal has a lower symmetry."}, "notes": ["The calculation keeps the crystal's symmetry, so it could miss a gap that needs orbitals or charges to order, or atoms to pair."], "values": {"band_gap_eV": 0.0}, "structure": {"cell": {"a": 8.291, "c": 22.406}, "sites": [["Ba", "9d", 0.5, 0, 0.5], ["Y", "9e", 0.5, 0, 0], ["Sc", "3a", 0, 0, 0], ["Se", "6c", 0, 0, 0.2619], ["Se", "18h", 0.1625, 0.8375, 0.0689]], "relaxed_in": "r²SCAN+rVV10", "starting_structure": "a calculated one from the Alexandria database"}, "ground_state": {"method": "r²SCAN+rVV10", "program": "dft", "energy_above_hull_meV_per_atom": 47, "band_gap_eV": 0.0, "magnetic_order": "none"}, "notes_on_the_results": {"notes": ["The remaining notes are on the crystal's structure and ground state.", "The ground state's Fermi level lies about 0.9 eV above a gap of about 1.6 eV, with 2 electrons between them for every 15 atoms."]}, "run_times": {"this_property": ["HSE06 single point with band energies (15 atoms, 50 k-points, bands at 5 k-points): 2.0 min on 16 vCPUs (Intel Xeon)."]}}